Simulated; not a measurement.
{"formula": "Ge5F12", "space_group": "P2_1/c", "property": "refractive index and optical absorption", "method": {"name": "r²SCAN+rVV10 by independent particles, moved to HSE06's gap, without excitons, local fields, phonons or spin–orbit coupling", "program": "dft", "known_error": "In our tests on 54 crystals with direct gaps over 1.2 eV, it missed the refractive index measured below the gap by 3% on average, while Abbe numbers were about a quarter too high, and absorption near the edge was often only half the measured."}, "notes": ["The onsets rest on HSE06's gap, which is too narrow in such halides, and leave out excitons, which lower a real edge and so take back part of that error. In our tests on five, that gap lay from 1.5 eV under the measured edge of absorption to 0.3 above it.", "Coordinates of k are in the reciprocal axes of the conventional cell.", "The remaining notes are on the crystal's structure and ground state.", "The gap of a halide in r²SCAN+rVV10 is typically 25 to 35% too narrow, by our tests."], "caution": "The crystal's structure or ground state is in some doubt; see the notes after the results.", "structure": {"cell": {"a": 8.325, "b": 7.559, "c": 7.678, "beta": 93.79}, "sites": [["Ge", "2a", 0, 0, 0], ["Ge", "4e", 0.2014, 0.0624, 0.62], ["Ge", "4e", 0.3981, 0.6368, 0.6718], ["F", "4e", 0.0471, 0.1343, 0.1836], ["F", "4e", 0.1394, 0.6661, 0.5887], ["F", "4e", 0.1654, 0.1035, 0.8895], ["F", "4e", 0.3347, 0.5617, 0.8809], ["F", "4e", 0.3482, 0.6204, 0.2339], ["F", "4e", 0.3744, 0.2113, 0.6608]], "relaxed_in": "r²SCAN+rVV10", "starting_structure": "a measured one from the Crystallography Open Database"}, "values": {"refractive_index_at_long_wavelengths": 1.67, "electronic_permittivity": 2.78, "refractive_index_at_589_nm": 1.69, "birefringence_at_long_wavelengths": 0.008, "birefringence_at_589_nm": 0.009, "abbe_number": 36, "onset_of_direct_absorption_at_1_per_μm_eV": 5.87, "onset_above_band_gap_eV": 0.07, "onset_of_direct_absorption_at_10_per_μm_eV": 6.0, "direct_absorption_at_589_nm_per_μm": 0, "efficiency_of_an_ideal_solar_cell_0.5_μm_thick_by_direct_absorption_percent": 0.0}, "ground_state": {"method": "r²SCAN+rVV10", "program": "dft", "energy_above_hull_meV_per_atom": 6, "magnetic_order": "none"}, "notes_on_the_results": {"notes": ["Every transition is moved up by 0.86 eV, which makes the least direct gap 5.86 eV, as in HSE06. The band gap in HSE06 is 5.80 eV, and without phonons nothing is absorbed between the two.", "The transition across r²SCAN+rVV10's least direct gap, at a point near k = (0.32, 0.35, 0.47), is weak: its Kane energy 2|p|²/m is 0.30 eV, as a mean over polarisations. That is summed over the 2 transitions within about 0.03 eV of the lowest. The first transition at that point whose mean Kane energy is 1 eV or more lies 0.67 eV higher.", "The polarisations' onsets lie close together: their spread, from where one reaches 1 per μm to where all do, is 0.02 eV.", "Up to 13 eV, the mean ε₂, smoothed, has peaks of 5.1 at 7.1 eV and 2.6 at 9.1 eV.", "The remaining notes are on the crystal's structure and ground state.", "Its volume ends 6% smaller than in the measured structure from which it began, which is beyond the usual error."]}, "run_times": {"this_property": ["HSE06 single point with band energies (34 atoms, 12 k-points, bands at 3 k-points): 43 s on 16 vCPUs (AMD EPYC).", "r²SCAN+rVV10 single point with independent-particle optics, 2 runs (34 atoms, 36 k-points): 24 s (1 k-point for the optics, 65 empty bands) and 11 min (103 empty bands) on 16 vCPUs (AMD EPYC).", "Together these used 3.1 vCPU-hours."]}}